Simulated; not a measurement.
{"formula": "Y4Pd2Ag", "space_group": "R-3m", "property": "orbital make-up of the electronic states", "method": {"name": "r²SCAN, with Löwdin's projections of the states", "program": "our DFT code", "known_error": "In our tests on 61 crystals, our DFT code and VASP agreed within 0.05 eV on a centre and 1 point on a share nine times in ten, but another choice of orbitals often changes a share by 10 to 60% of itself, and typically moves a centre by 0.1 eV, or by 0.3 for an early metal's d and 0.7 for a metal's p."}, "notes": ["Our DFT code projects the states on free atoms' orbitals, made orthogonal by Löwdin's method, and our own script averages over energy, so counts and shares are approximate.", "A shell's centre is the mean energy of the middle 80% of its filled states, over all its element's atoms, and its marks are the means around their 10% and 90% points. Its count includes its share of the bonds, so a formally empty shell has one too.", "Energies are from the Fermi level, and states are counted down to −12 eV, or −17 for Y 4d. A shell may have gaps between its marks, so its centre is a mean and needn't be a level. Weight in a distant band can pull a mark far out, and the centre too.", "Densities of states are of both spins, and are converged to about 5%, except beside narrow peaks and in dips. Those at the Fermi level are averaged over about 0.1 eV, so beside a steep edge they take in its tail.", "The rest of the states lies in shells that aren't named, such as most elements' outer s, or in no orbital, as between the atoms. Most metals' empty p shells aren't projected on, so their neighbours' counts and shares take in part of that weight.", "The d shell of Y is wide enough to take in part of the neighbours' states, so its weight in the filled states and at the Fermi level can be too high."], "values": {"filled_shells": {"Y 4d": {"electrons_per_atom": 2.0, "centre_eV": -1.89, "lower_mark_eV": -4.3, "upper_mark_eV": -0.2}, "Pd 4d": {"electrons_per_atom": 9.3, "centre_eV": -3.5, "lower_mark_eV": -3.9, "upper_mark_eV": -3.0}, "Ag 4d": {"electrons_per_atom": 9.7, "centre_eV": -5.45, "lower_mark_eV": -5.5, "upper_mark_eV": -4.9}}, "states_at_the_fermi_level_per_eV_per_atom": 0.63, "mean_states_per_eV_per_atom_in_ranges_from_the_fermi_level": {"−1.5 to 0 eV": 0.56, "−0.3 to 0 eV": 0.76, "0 to 0.3 eV": 0.65, "0 to 1.5 eV": 1.05}, "shares_at_the_fermi_level_percent": {"Y 4d": 69, "Pd 4d": 5, "Ag 4d": 2, "the rest": 24}, "states_at_the_fermi_level_per_eV_per_atom_of_its_element": {"Y 4d": 0.76, "Pd 4d": 0.11, "Ag 4d": 0.081}}, "structure": {"cell": {"a": 4.977, "c": 24.103}, "sites": [["Y", "6c", 0, 0, 0.1278], ["Y", "6c", 0, 0, 0.3785], ["Pd", "6c", 0, 0, 0.2501], ["Ag", "3a", 0, 0, 0]], "relaxed_in": "r²SCAN", "starting_structure": "a calculated one from the Alexandria database"}, "ground_state": {"method": "r²SCAN", "program": "our DFT code", "energy_above_hull_meV_per_atom": 81, "magnetic_order": "none"}, "notes_on_the_results": {"notes": ["Within 1.5 eV of the Fermi level the density of states, per eV and atom and averaged over about 0.1 eV, is highest (1.50) at +1.00 eV. It stays above half of that from +0.23 to +1.43 eV. Within 1.5 eV of the Fermi level it is lowest (0.21) at −1.15 eV."]}, "run_times": {"this_property": ["Our DFT code, r²SCAN single point with density of states (7 atoms, 9×9×9 k-mesh, 16×16×16 k-mesh for the density of states): 44 s on 16 vCPUs (Intel Xeon)."]}}